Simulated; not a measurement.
{"formula": "Nb3B4", "space_group": "Immm", "property": "lattice thermal conductivity", "of": {"temperature_K": 300}, "method": {"name": "the phonons' Boltzmann equation with three-phonon, four-phonon and isotope scattering but none by electrons, and wave-like tunnelling between branches, on forces from r²SCAN", "program": "The DFT code, phono3py 4.13 and FourPhonon 1.3, with our own scripts for the force constants", "known_error": "In our test on six metals, against the lattice's part in published calculations that have the electrons' scattering, three came within 15% and three were about 2 to 4 times too high, and four carbides and nitrides that we checked for their high values were 4 to 9 times too high."}, "notes": ["The conductivity is a mean over directions, for the perfect lattice as it is at 0 K, whether or not that survives to this temperature.", "The force constants were fitted to the forces in 148 randomly displaced supercells, without the long-range forces of Born charges, which need a gap.", "In r²SCAN the crystal has no gap, or one of under 0.1 eV. Heat that electrons carry, which is most of a good metal's, is left out, and so is their scattering of phonons. In our test, InAs, InSb and black phosphorus, whose calculated gaps are under 0.1 eV, came within 13% of their measured conductivities. Cu, TiC and θ-TaN came within 15% of the lattice's part in published calculations that have that scattering, but W was 4 times as high. Al was about 2 to 3.5 times as high as published even without it.", "The strongest bonds set the cubic forces' share, which says little of a loosely held atom.", "The carriers' medians are weighted by the heat that each mode carries, and that of the free path needn't be the product of the other two. These medians follow whichever modes still carry the heat, so more scattering can raise them.", "Branches are counted from the lowest at each wavevector.", "The phonons' mesh has 1,530 wavevectors, and a listed mode's share of the heat is that of all its equivalent wavevectors together. The modes nearest Γ also stand for the longer waves that the mesh misses, so their shares, and those of the lowest frequencies, depend on the mesh.", "The grains' walls are taken to scatter every phonon.", "The heat capacity and the diffusivity too are the vibrations' alone.", "The supercells' electrons are smeared by 0.2 eV, which weakens any anomaly that comes from the Fermi surface.", "Wavevectors q are in the reciprocal axes of the conventional cell."], "caution": "Some of these results are doubtful; see the notes after them.", "structure": {"cell": {"a": 3.145, "b": 3.304, "c": 14.088}, "sites": [["Nb", "2a", 0, 0, 0], ["Nb", "4j", 0.5, 0, 0.185], ["B", "4i", 0, 0, 0.4359], ["B", "4j", 0.5, 0, 0.3675]], "relaxed_in": "r²SCAN", "starting_structure": "a calculated one from the Materials Project"}, "values": {"conductivity_W_per_m_K": 89, "conductivity_by_axis_W_per_m_K": {"a": 100, "b": 98, "c": 62}, "isotopically_pure_conductivity_W_per_m_K": 93, "conductivity_in_100_nm_grains_W_per_m_K": 33, "lattice_thermal_diffusivity_mm2_per_s": 32, "isochoric_heat_capacity_MJ_per_m3_K": 2.76, "heat_carriers": {"median_free_path_nm": 190, "median_speed_km_per_s": 4.3, "median_lifetime_ps": 44, "percent_of_heat_capacity_that_carries_half_the_heat": 2.8}, "frequency_below_which_heat_is_carried_cm-1": {"50%": 160, "90%": 215}, "percent_of_heat_by_frequency_cm-1": {"0 to 75": 9, "75 to 100": 9, "100 to 125": 12, "125 to 150": 15, "150 to 175": 19, "175 to 200": 19, "200 to 225": 10, "225 to 250": 4, "over 250": 3}, "percent_of_heat_by_branch": {"1": 28, "2": 21, "3": 31, "4": 6, "5": 8, "6": 2, "7 to 21": 4}, "modes_that_carry_the_most_heat": [{"branch": 3, "at": "q = (0, 1/15, 0)", "equivalent_wavevectors": 2, "frequency_cm-1": 55, "speed_km_per_s": 8.0, "lifetime_ps": 160, "percent_of_heat": 1.6}, {"branch": 3, "at": "q = (1/17, 0, 1/3)", "equivalent_wavevectors": 4, "frequency_cm-1": 86, "speed_km_per_s": 8.2, "lifetime_ps": 64, "percent_of_heat": 1.3}, {"branch": 3, "at": "q = (1/17, 1/15, 1/3)", "equivalent_wavevectors": 8, "frequency_cm-1": 104, "speed_km_per_s": 8.0, "lifetime_ps": 35, "percent_of_heat": 1.2}, {"branch": 3, "at": "q = (1/17, 0, 0)", "equivalent_wavevectors": 2, "frequency_cm-1": 55, "speed_km_per_s": 8.6, "lifetime_ps": 110, "percent_of_heat": 1.1}, {"branch": 3, "at": "q = (1/17, 2/15, 1/3)", "equivalent_wavevectors": 8, "frequency_cm-1": 138, "speed_km_per_s": 7.1, "lifetime_ps": 54, "percent_of_heat": 1.1}, {"branch": 3, "at": "q = (0, 0, 1/3)", "equivalent_wavevectors": 2, "frequency_cm-1": 68, "speed_km_per_s": 8.4, "lifetime_ps": 71, "percent_of_heat": 1.0}, {"branch": 3, "at": "q = (1/17, 1/15, 2/3)", "equivalent_wavevectors": 8, "frequency_cm-1": 149, "speed_km_per_s": 6.6, "lifetime_ps": 55, "percent_of_heat": 1.0}, {"branch": 3, "at": "q = (2/17, 1/15, 1/3)", "equivalent_wavevectors": 8, "frequency_cm-1": 136, "speed_km_per_s": 7.3, "lifetime_ps": 43, "percent_of_heat": 1.0}], "heat_capacity_weighted_anharmonic_linewidth_percent_of_frequency": 0.28, "cubic_forces_at_classical_thermal_displacements_percent_of_harmonic": 11, "four_phonon_percent_of_heat_carrying_phonons_scattering": 3, "tunnelling_percent_of_conductivity": 0}, "measured": ["Measured: thermal conductivity 20.5 W/(m K) (300 K)."], "ground_state": {"method": "r²SCAN", "program": "dft", "energy_above_hull_meV_per_atom": 0, "magnetic_order": "none"}, "notes_on_the_results": {"notes": ["Its phonons live so long that scattering by electrons, which is left out, may well dominate. So the conductivity may be several times too high, and fall too fast with temperature.", "The conductivity would be 3% higher without four-phonon scattering, and 8% lower in the relaxation-time approximation.", "Our own correction for the longest sound waves, which phono3py's mesh samples poorly, gives 6% of the conductivity.", "A separate calculation of its harmonic spectrum, by frozen waves, found no imaginary mode at its own wavevectors."]}, "run_times": {"this_property": ["Drawing of randomly displaced supercells: 1 s on 4 vCPUs (AMD EPYC).", "r²SCAN single point, 152 runs: from 4 s (21 atoms, 72 k-points) to 33 s (35 atoms, 48 k-points) on 16 vCPUs, summing to 34 min.", "phono3py and FourPhonon, phonon Boltzmann transport with three-phonon scattering and randomly sampled four-phonon processes, after a fit of force constants to given forces (7 atoms, 1,530 three-phonon q-points): 3.9 min on 16 vCPUs (Intel Xeon).", "Together these used 10 vCPU-hours."]}}